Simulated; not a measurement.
{"formula": "CuCrHfS4", "space_group": "Imma", "property": "effective masses", "method": {"name": "r²SCAN without spin–orbit coupling or phonons, as the bare bands' conductivity masses, averaged over each edge's carriers at 300 K", "program": "The DFT code and BoltzTraP2 26.3.1", "known_error": "We have no test on magnets, whose masses depend strongly on the functional."}, "notes": ["A carrier's mass is the harmonic mean over directions.", "The distance to the next band is the least at one k-point, among the states within 0.1 eV of the edge.", "The moments are held in their order, which a real crystal may have lost at 300 K. Another order, even of nearly the same energy, can halve or double a heavy mass.", "The remaining notes are on the crystal's structure and ground state.", "r²SCAN can choose the wrong magnetic order, or give one to a crystal that really has none."], "caution": "Some of these results are doubtful; see the notes after them.", "values": {"electron_mass_mₑ": 0.36, "electron_masses_by_direction_mₑ": {"along a": 0.25, "along b": 0.35, "along c": 0.73}, "electron_density_of_states_mass_mₑ": 0.35, "effective_density_of_conduction_states_at_300_K_per_cm3": 5.3e+18, "distance_to_the_next_conduction_band_of_its_spin_eV": 0.2, "hole_mass_mₑ": 0.83, "hole_masses_by_direction_mₑ": {"along b": 0.72, "along c": 0.9, "along a": 0.9}, "hole_density_of_states_mass_mₑ": 1.3, "effective_density_of_valence_states_at_300_K_per_cm3": 3.6e+19, "distance_to_the_next_valence_band_of_its_spin_eV": 0.0}, "structure": {"cell": {"a": 7.184, "b": 7.208, "c": 10.077}, "sites": [["Cu", "4e", 0, 0.25, 0.6302], ["Cr", "4c", 0.25, 0.25, 0.25], ["Hf", "4a", 0, 0, 0], ["S", "8h", 0, 0.0201, 0.2507], ["S", "8i", 0.2473, 0.25, 0.0075]], "relaxed_in": "r²SCAN", "starting_structure": "a calculated one from the Materials Project"}, "ground_state": {"method": "r²SCAN", "program": "dft", "energy_above_hull_meV_per_atom": 0, "magnetic_order": "antiferromagnetic"}, "notes_on_the_results": {"notes": ["The gap of these bands, 0.47 eV, is well under HSE06's, 1.10, but HSE06 can overstate the gaps of such compounds, so either may be the nearer.", "The real crystal may be a metal, without these band edges.", "The magnetic cell is twice as large as the crystal's primitive cell. That folds the bands, so the next band can be the same one, brought from another wavevector.", "The remaining notes are on the crystal's structure and ground state.", "The crystal's relaxation began in space group Ima2 with 14 atoms in the primitive cell, and ended within 0.03 Å of the higher symmetry of space group Imma.", "Without a U, the gap in r²SCAN of a compound with moments on an open d shell can be several times too narrow."]}, "run_times": {"this_property": ["r²SCAN single point with band energies, 8 runs (28 atoms, 72 k-points, spin-polarised): from 40 s (bands at 26 k-points) to 2.0 min (bands at 160 k-points) on 16 vCPUs (AMD EPYC), summing to 13 min.", "BoltzTraP2, band interpolation and Boltzmann transport (28 atoms, 16 bands, 623 irreducible k-points): 11 s on 4 vCPUs (Intel Xeon).", "Together these used 3.4 vCPU-hours."]}}